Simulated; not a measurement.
{"formula": "TiPd2Au3", "space_group": "P2_1/m", "property": "optical response and colour of a metal", "method": {"name": "r²SCAN", "program": "dft", "known_error": "In our tests on 21 metals, its reflectance near 633 nm missed the measured one by 4 percentage points in the median, but by 19 to 28 in copper, TiN and AuAl₂, and in an earlier test by 38 in VN."}, "notes": ["The spectrum is that of independent particles, without local fields or spin–orbit coupling. The free electrons' damping isn't calculated, but taken as 0.1 eV. The transitions between bands are smeared by 0.1 eV, and their lifetimes, which would smooth peaks and dips, are left out.", "A reflectance is a flat surface's at normal incidence, and the colour is that of its mirror reflection in daylight. They and ε are means over polarisations. The film is free-standing and has that mean ε, and the sunlight is AM1.5G. The sphere is far smaller than the wavelength, and a value for a range is a mean over photon energy.", "r²SCAN puts the filled d bands of Au too high, so any transitions from them begin too low, in a true metal by some tenths of an eV.", "The lowest plasmon is taken as the first energy at which ε₁ rises through zero with an ε₂ under 2, or under 5 if that zero is sharp. The strongest peak of energy loss can lie far higher. Over 8 eV ε₁ often grazes zero, so the plasmon can be many eV wide, and another zero could have counted. Its energy hasn't been tested against measurement."], "structure": {"cell": {"a": 5.751, "b": 3.896, "c": 8.656, "beta": 91.39}, "sites": [["Ti", "2e", 0.1234, 0.25, 0.2462], ["Pd", "2e", 0.1114, 0.25, 0.9128], ["Pd", "2e", 0.6349, 0.25, 0.5957], ["Au", "2e", 0.1229, 0.25, 0.5823], ["Au", "2e", 0.6274, 0.25, 0.2537], ["Au", "2e", 0.63, 0.25, 0.9131]], "relaxed_in": "r²SCAN", "starting_structure": "a calculated one from the Alexandria database"}, "values": {"unscreened_plasma_energy_of_free_electrons_eV": 3.02, "least_unscreened_plasma_energy_over_polarisations_eV": 2.55, "polarisation_of_plasmon_and_onset": "in the direction in which the crystal conducts best", "lowest_plasmon_eV": 21.71, "interband_onset_eV": null, "reflectance_percent": {"450 nm": 61, "550 nm": 64, "633 nm": 61, "650 nm": 60}, "permittivity_at_633_nm": {"ε1": 7.2, "ε2": 36}, "interband_ε2": {"0.5 eV": 63, "0.75 eV": 52, "1 eV": 40, "1.25 eV": 31, "1.5 eV": 28, "2 eV": 36, "3 eV": 21, "5 eV": 6.2}, "colour_CIELAB": {"L*": 83, "a*": -1, "b*": 1, "C*": 2}, "sunlight_absorbed_by_an_opaque_piece_percent": 39, "daylight_through_a_10_nm_film_percent": 12, "width_of_hyperbolic_range_eV": 0.0, "absorption_of_a_small_sphere_in_water_um2_per_um3": {"400 to 700 nm": 10, "700 to 1350 nm": 3.7}, "mean_interband_ε2_from_800_to_2500_nm": 42}, "ground_state": {"method": "r²SCAN", "program": "dft", "energy_above_hull_meV_per_atom": 26, "magnetic_order": "none"}, "notes_on_the_results": {"notes": ["The free electrons' plasma energy is 3.02 eV (3.5 along b, 2.9 at 6° from c and 2.5 nearly perpendicular to the bc plane). The plasmon is given for light polarised in the direction in which the crystal conducts best. That polarisation's ε₁ first rises through zero at 0.66 eV, but with an ε₂ of 41 that is too damped to count as a plasmon. The lowest zero that is sharp, or has little loss, is the plasmon at 21.71 eV.", "Up to 8 eV, the mean ε₂ of the transitions between bands has a local peak of 36 at 2.0 eV. For light polarised in the direction in which the crystal conducts best, the ε₂ of the transitions between bands is already over 1 at 0.3 eV, the lowest energy that is looked at, so no onset is given. A clear window, in which it stays under 1 just above the plasmon, is looked for only where the plasmon lies under 5 eV.", "At 633 nm, by axis, ε is −3.0 + 29i at 16° from a, 11 + 42i at 18° from c and 14 + 37i along b. Depending on the polarisation, the reflectance runs from 60 to 63%, a contrast of 4 points by the unrounded values.", "The absorption of a small sphere of it in water has no strong, clear peak between 0.5 and 5 eV, but rises to 82 μm² per μm³ by 5 eV. The sphere's plasmon needs ε₁ near −3.5 and a small ε₂.", "From 0.86 eV to 2.20 eV, ε₁ is negative for one polarisation and positive for another, and that is the widest of several such stretches. But to count as hyperbolic it has to be larger in size than ε₂ in both, and no such range is 0.05 eV wide. Within that stretch it comes nearest at 1.52 eV, where ε is −9.3 + 33i along a and 20 + 27i along c."]}, "run_times": {"this_property": ["r²SCAN single point with independent-particle optics (12 atoms, 320 k-points, 160-point k-mesh for the optics, 195 bands, k·p interpolation between the k-points): 37 s on 16 vCPUs (AMD EPYC)."]}}